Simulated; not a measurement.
{"formula": "CaMg8Zn4", "space_group": "I4/mmm", "property": "relaxed structure and formation energy", "method": {"name": "r²SCAN", "program": "dft", "known_error": "On alloys and other crystals with few anions or none in our tests, it missed measured formation enthalpies by 0.05 eV per atom and volumes by 1.5% on average. Its competing phases and elements may have used one too. Put on one zero, their energies agreed within 0.13 meV per atom in nine of ten, but about one magnetic run in fifty ended in another state."}, "notes": ["A learned potential took the relaxation's first steps, and DFT finished it. No distortion of lower symmetry was looked for, except any that an order of spins or orbitals brings, so the crystal may be unstable against one.", "The hull is built from a list of measured and predicted phases of these elements, in the same method. Most of those were relaxed by a learned potential and then loosely by DFT, which in a few left the potential's cell as it was.", "The states at the Fermi level are averaged over about 0.1 eV.", "A label such as Mg1 counts that element's sites, in the structure's order.", "The formation energy is relative to fcc Ca, hcp Mg and hcp Zn.", "Our list of phases has no other structure of this formula, so none was compared."], "values": {"formation_energy_eV_per_atom": -0.118, "energy_above_hull_meV_per_atom": 1, "cohesive_energy_eV_per_atom": 1.78, "band_gap_eV": 0.0, "states_at_fermi_level_per_eV_per_atom": 0.3, "unenhanced_sommerfeld_coefficient_mJ_per_K2_per_mol_of_atoms": 0.71, "density_g_per_cm3": 3.13, "volume_Å3_per_atom": 20.21, "magnetic_order": "none", "dimensions_of_bonding": 3, "is_polar": false, "nearest_neighbours_Å": {"Zn–Zn": 2.75, "Mg–Zn": 2.83, "Ca–Mg": 3.39}, "neighbours": {"Ca": "12 Mg (4 at 3.39 and 8 at 3.46 Å) and 8 Zn at 3.72 Å", "Mg1": "4 Zn at 2.96 Å, 9 Mg at 2.99 to 3.47 Å and 1 Ca at 3.39 Å", "Mg2": "4 Zn at 2.83 Å, 6 Mg (2 at 2.98, 2 at 3.03 and 2 at 3.16 Å) and 2 Ca at 3.46 Å [distorted icosahedron]", "Zn": "2 Zn at 2.75 Å, 8 Mg (4 at 2.83 and 4 at 2.96 Å) and 2 Ca at 3.72 Å [icosahedron]"}, "lowest_mixture_of_other_formulas": [{"formula": "Mg", "share_of_atoms": 0.519}, {"formula": "CaMgZn5", "space_group": "Pnma", "share_of_atoms": 0.404, "formation_energy_eV_per_atom": -0.263, "structure_is_from": "Alexandria"}, {"formula": "CaMg2Zn", "space_group": "Cmcm", "share_of_atoms": 0.077, "formation_energy_eV_per_atom": -0.175, "structure_is_from": "OQMD"}], "energy_above_that_mixture_meV_per_atom": 1}, "structure": {"cell": {"a": 9.781, "c": 5.494}, "sites": [["Ca", "2a", 0, 0, 0], ["Mg", "8i", 0.347, 0, 0], ["Mg", "8j", 0.2848, 0.5, 0], ["Zn", "8f", 0.25, 0.25, 0.25]], "relaxed_in": "r²SCAN", "before_relaxation": {"source": "a calculated one from the Alexandria database", "space_group": "I4/mmm", "cell": {"a": 9.749, "c": 5.679}, "sites": [["Ca", "2a", 0, 0, 0], ["Mg", "8i", 0.3455, 0, 0], ["Mg", "8j", 0.2829, 0.5, 0], ["Zn", "8f", 0.25, 0.25, 0.25]]}}, "notes_on_the_results": {"notes": ["The relaxed crystal is itself among the listed phases, one from Alexandria.", "No lower state came from starting with parallel spins."]}, "run_times": {"relaxation_and_ground_state": ["The learned potential PET-MAD, first guess at the structure, which DFT may not use (13 atoms): 16 s on 4 vCPUs (AMD EPYC).", "r²SCAN single point, 5 runs (13 atoms): from 11 s (160 k-points, light settings) to 23 s (360 k-points) on 4 vCPUs (AMD EPYC), summing to 92 s.", "r²SCAN relaxation (13 atoms, 160 k-points, 5 steps): 10 s on 16 vCPUs (AMD EPYC).", "r²SCAN single point with band energies (13 atoms, 160 k-points, bands at 84 k-points): 10 s on 16 vCPUs (AMD EPYC).", "Together these used 13 vCPU-minutes."]}}